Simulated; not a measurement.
{"material": "amorphous Si₆₇La₂₈Al₅ oxynitride with 19% N", "nominal_atomic_percent": {"Al": 1.87, "La": 10.46, "N": 11.9, "O": 50.73, "Si": 25.04}, "how_its_cells_were_made": "The learned potential PET-MAD-S 1.6 cooled 6 melts of about 99 atoms (starting temperature 3800 to 4100 K) at 84 to 90 K/ps, with its pressure corrected to DFT's, to 45% of their starting temperature, and then to 300 K in a few ps. VASP, in r²SCAN+rVV10 without spin, then relaxed each glass's atoms and volume at 0 K. Springs kept the hot anions from pairing. So fast a quench leaves more disorder than a real glass has, and the composition may really crystallise or unmix.", "cell": "Number 6 of 6. One cell's values scatter about the glass's.", "atoms_in_the_cell": {"Al": 2, "La": 10, "N": 12, "O": 50, "Si": 25}, "structure": {"method": "A learned potential's quench, last relaxed in r²SCAN+rVV10 by our DFT code.", "cubic_cell_side_angstrom": 11.091, "positions_angstrom": {"Al": [[8.58, 3.6, 6.47], [10.67, 8.64, 6.65]], "La": [[2.07, 0.81, 8.16], [1.83, 4.13, 5.74], [8.54, 5.97, 2.0], [8.44, 2.1, 1.19], [5.51, 6.93, 7.02], [5.65, 1.84, 9.73], [1.6, 4.33, 1.56], [7.98, 5.15, 9.52], [3.93, 10.4, 4.48], [1.4, 8.34, 2.09]], "N": [[1.24, 3.41, 8.17], [9.81, 7.39, 5.62], [0.82, 3.09, 3.68], [1.08, 6.81, 0.07], [0.42, 10.83, 9.28], [9.03, 2.82, 3.3], [7.82, 0.48, 3.2], [9.9, 4.39, 5.26], [3.83, 4.36, 7.53], [7.6, 2.21, 5.7], [7.46, 9.55, 1.19], [9.65, 10.07, 10.71]], "O": [[10.48, 4.97, 2.59], [10.66, 7.94, 9.19], [2.9, 1.34, 4.38], [2.1, 1.64, 1.83], [8.15, 8.88, 3.85], [2.84, 9.27, 9.3], [9.51, 3.48, 8.05], [5.99, 2.57, 0.95], [3.73, 3.9, 1.52], [5.28, 1.99, 6.99], [9.29, 6.84, 0.01], [2.34, 6.23, 2.83], [3.74, 6.92, 10.97], [10.6, 5.2, 9.68], [9.74, 0.96, 5.18], [6.47, 3.8, 8.23], [3.4, 2.44, 9.39], [4.63, 6.42, 4.41], [7.46, 9.37, 9.46], [10.57, 1.64, 0.2], [9.46, 9.59, 7.77], [3.16, 0.25, 10.88], [5.97, 6.71, 9.44], [8.3, 4.34, 0.48], [5.75, 9.45, 2.85], [5.68, 4.99, 0.2], [3.65, 3.98, 4.34], [0.65, 0.31, 3.56], [3.04, 10.22, 2.19], [3.82, 8.48, 6.96], [7.44, 0.61, 10.62], [4.88, 9.44, 0.1], [10.34, 7.91, 2.91], [10.96, 5.61, 7.26], [10.56, 9.61, 5.06], [4.73, 10.97, 8.92], [5.87, 11.08, 5.37], [2.21, 6.3, 5.54], [7.28, 0.18, 7.57], [8.27, 5.45, 6.89], [0.91, 10.57, 0.84], [2.79, 8.39, 4.05], [2.55, 4.8, 10.09], [5.91, 4.56, 2.91], [5.96, 7.33, 1.08], [2.42, 6.88, 8.62], [1.02, 0.36, 6.2], [5.81, 4.52, 5.73], [7.06, 8.57, 6.99], [1.18, 8.83, 7.25]], "Si": [[9.65, 8.4, 4.26], [4.99, 4.78, 4.29], [5.29, 3.66, 7.09], [1.65, 1.65, 3.45], [6.53, 1.06, 6.34], [5.3, 6.51, 10.89], [10.92, 0.16, 10.85], [7.41, 10.03, 2.9], [7.68, 9.72, 7.88], [2.36, 0.17, 1.2], [3.98, 10.16, 10.05], [2.98, 6.79, 4.23], [10.38, 9.58, 9.24], [10.92, 4.3, 8.31], [5.3, 3.93, 1.45], [8.47, 1.58, 4.31], [9.73, 5.81, 6.16], [7.98, 10.19, 10.79], [11.07, 0.13, 5.03], [10.33, 3.77, 3.72], [2.8, 3.82, 8.78], [10.71, 6.74, 10.34], [2.55, 8.35, 7.93], [5.88, 8.95, 1.27], [2.4, 6.42, 10.18]]}}, "density": {"method": "The volume that VASP's r²SCAN+rVV10 gave after the learned potential's quench.", "known_error": "It was 4% from the measured density (root mean square) in 45 oxide glasses and dense films.", "g_per_cm3": 3.79}, "thermal_conductivity": {"method": "Calculated by the harmonic theory of Allen and Feldman, in r²SCAN+rVV10 without spin, by our plane-wave PAW DFT code. That relaxed the cell's atoms again at its volume, to 0.003 eV/Å, and found its force constants by perturbation theory, at 500 eV and Γ. They were interpolated to 4×4×4 wavevectors, with the long-ranged forces of the Born charges. A mode's diffusivity sums its couplings to the others by the heat flux, and we gave that sum's delta function a Gaussian's standard deviation of 1.4 meV, which is four spacings of the lower half of the modes. The modes have Bose–Einstein statistics, and the structure is frozen at every temperature. Anharmonicity, the long free paths of sound waves, any electrons' heat and a film's interfaces are left out.", "known_error": "It usually reads low, and it failed its check on films. For about 55 bulk oxide glasses at room temperature, it gave a median 0.8 of the measured value, and 0.65 to 1.1 for eight in ten. About a quarter of those were measured as diffusivities, which we multiplied by our own heat capacities. For 19 oxide and nitride films the median was 0.8 too, but that range was 0.5 to 1.6, and it predicted the changes between one laboratory's films no better than assuming none. In–Zn and In–Ga–Zn oxides read 0.45 to 0.75, and no oxide of Hf or Zr could be checked. Other temperatures are nearly unchecked, and the cold values can be much lower still, as Si₃N₄'s was at 100 K.", "at_300_k_w_per_m_k": 0.712, "along_x_y_and_z_at_300_k_w_per_m_k": [0.728, 0.685, 0.722], "by_temperature_w_per_m_k": {"100 K": 0.347, "150 K": 0.483, "200 K": 0.583, "250 K": 0.656, "300 K": 0.712, "400 K": 0.787, "500 K": 0.834, "600 K": 0.864}}, "dielectric_response": {"method": "Perturbation theory in r²SCAN+rVV10 by our DFT code, on a shifted 2×2×2 mesh, with the ions' part from the harmonic modes at Γ. One soft mode can dominate that part in a cell.", "known_error": "These weren't themselves checked against measurements. In 356 oxide cells both constants were a median 2% above those of a method in VASP, whose static constant erred by about 25% against measured oxides. That one was 1.6 to 1.8 times too high for five of nine films with much La or Zr, and only 0.4 to 0.6 of the four highest measured constants, those of Nb₂O₅, SrTa₂O₆, LaLuO₃ and a bismuth borate.", "electronic_dielectric_constant": 3.15, "static_dielectric_constant": 11.5, "mean_born_charges_e": {"Al": 2.84, "La": 3.96, "N": -2.31, "O": -1.96, "Si": 3.21}}, "run_times": ["r²SCAN+rVV10 relaxation, perturbation theory with a field and Allen–Feldman sums in our DFT code (99 atoms): 411 s on 16 vCPUs (AMD EPYC)."]}